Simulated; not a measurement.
{"formula": "K2Al2Si3S10", "space_group": "Fdd2", "property": "electric field gradients and quadrupole couplings", "method": {"name": "r²SCAN+rVV10", "program": "dft", "known_error": "In our tests on 74 crystals, 83 quadrupole couplings of various elements lay typically 10% from the measured ones, and within 25% four times in five, though small ones can be far off."}, "notes": ["The gradients are for atoms at rest. Vzz is the tensor's principal value of largest size. A coupling is the size of eQVzz/h, for the isotope's tabulated quadrupole moment Q (Stone, IAEA, INDC(NDS)-0833, 2021). A site's number counts its element's sites in the structure's order.", "The remaining notes are on the crystal's structure and ground state.", "The gap in r²SCAN+rVV10 is typically 20 to 30% too narrow, by our tests."], "caution": "Some of these results are doubtful; see the notes after them.", "structure": {"cell": {"a": 20.228, "b": 22.39, "c": 7.462}, "sites": [["K", "16b", 0.0563, 0.1828, 0], ["Al", "16b", 0.0399, 0.0893, 0.4803], ["Si", "8a", 0, 0, 0.8674], ["Si", "16b", 0.105, 0.4658, 0.7421], ["S", "16b", 0.0435, 0.1914, 0.4654], ["S", "16b", 0.0518, 0.4318, 0.5126], ["S", "16b", 0.0704, 0.4208, 0.9705], ["S", "16b", 0.0751, 0.0522, 0.7445], ["S", "16b", 0.1049, 0.0599, 0.2524]], "relaxed_in": "r²SCAN+rVV10", "starting_structure": "a guess, made by putting other elements into another crystal's structure, and relaxing or resizing it with learned potentials"}, "values": {"sites": {"K": {"Vzz_1e21_V_per_m2": 0.64, "asymmetry": 0.32, "isotope": "39K", "quadrupole_coupling_size_MHz": 0.932, "highest_NQR_line_MHz": 0.474}, "Al": {"Vzz_1e21_V_per_m2": 1.09, "asymmetry": 0.31, "Vzz_axis": "at 60° to its shortest bond (to S)", "isotope": "27Al", "quadrupole_coupling_size_MHz": 3.86, "highest_NQR_line_MHz": 1.14}, "Si1": {"Vzz_1e21_V_per_m2": -1.87, "asymmetry": 0.22}, "Si2": {"Vzz_1e21_V_per_m2": 1.06, "asymmetry": 0.82}, "S1": {"Vzz_1e21_V_per_m2": 9.66, "asymmetry": 0.87, "isotope": "33S", "quadrupole_coupling_size_MHz": 16.2, "highest_NQR_line_MHz": 9.06}, "S2": {"Vzz_1e21_V_per_m2": -12.9, "asymmetry": 0.84, "isotope": "33S", "quadrupole_coupling_size_MHz": 21.6, "highest_NQR_line_MHz": 12.0}, "S3": {"Vzz_1e21_V_per_m2": 10.6, "asymmetry": 0.88, "isotope": "33S", "quadrupole_coupling_size_MHz": 17.9, "highest_NQR_line_MHz": 10.0}, "S4": {"Vzz_1e21_V_per_m2": 11.9, "asymmetry": 0.84, "isotope": "33S", "quadrupole_coupling_size_MHz": 19.9, "highest_NQR_line_MHz": 11.1}, "S5": {"Vzz_1e21_V_per_m2": 10.8, "asymmetry": 0.87, "isotope": "33S", "quadrupole_coupling_size_MHz": 18.2, "highest_NQR_line_MHz": 10.2}}}, "ground_state": {"method": "r²SCAN+rVV10", "program": "dft", "energy_above_hull_meV_per_atom": 37, "magnetic_order": "none"}, "notes_on_the_results": {"notes": ["By Löwdin's projections, Al's p orbital along the axis of Vzz holds 0.51 electrons, and the two across it 0.55 each on average. These counts move charge from anions to cations, so they compare only between sites with like neighbours, and to about 0.03 electron. In our tests an imbalance of under 0.2 electron followed the gradient poorly.", "Where the asymmetry is near 1, Vzz's sign and axis say little."]}, "run_times": {"this_property": ["r²SCAN+rVV10 single point with electric field gradients (34 atoms, 48 k-points): 30 s on 16 vCPUs (Intel Xeon).", "r²SCAN+rVV10 single point (34 atoms, 48 k-points): 66 s on 16 vCPUs (Intel Xeon).", "Together these used 26 vCPU-minutes."]}}